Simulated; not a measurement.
{"formula": "In2GeS", "space_group": "I-42d", "property": "phonon spectrum", "method": {"name": "harmonic phonons by finite displacements in r²SCAN+rVV10", "program": "The DFT code for the forces and phonopy 4.13 for the interpolation, with our own scripts for the force constants and sums", "known_error": "In our tests of r²SCAN on insulators without moments, the highest optical frequency at Γ, without any longitudinal shift, was typically 1.3% from the measured one (91 crystals) and the entropy at 298 K 1.2% (62), with nine in ten within about 6 and 4%, but one soft polar mode was 30% too low."}, "notes": ["The force constants are from frozen waves at 4 distinct wavevectors, on a superlattice that is at least 11 Å across.", "The LO–TO splitting is from Born charges and ε∞ found by perturbation theory with r²SCAN.", "The optical frequencies at Γ are without the shift of the longitudinal modes.", "The sums over the modes are given whether or not the crystal survives to each temperature, and leave out anharmonicity and thermal expansion.", "An instability between the calculated wavevectors could be missed, as could a weak one to a uniform strain.", "The Debye temperature is that of a Debye spectrum with the same mean frequency, and can lie far from the usual one, which rests on the sound waves.", "The dispersion's lines are in the reciprocal axes of the conventional cell, and run from Γ up to the wave that doubles the primitive cell. A point with * is interpolated, which is least sure for the lowest branches, and can make a real mode imaginary. At ζ = 0 the longitudinal modes have their shift for that direction.", "Wavevectors q are in the reciprocal axes of the conventional cell."], "caution": "The crystal's structure or ground state is in some doubt; see the notes after the results.", "structure": {"cell": {"a": 5.979, "c": 12.264}, "sites": [["In", "8d", 0.2425, 0.25, 0.125], ["Ge", "4a", 0, 0, 0], ["S", "4b", 0, 0, 0.5]], "relaxed_in": "r²SCAN+rVV10", "starting_structure": "a calculated one from the Alexandria database"}, "values": {"has_imaginary_modes": false, "highest_frequency_cm-1": 273, "optical_frequencies_at_gamma_cm-1": [50, 50, 61, 61, 76, 79, 137, 141, 173, 205, 205, 212, 220, 229, 229, 230, 234, 234, 248, 251, 251], "highest_longitudinal_frequency_at_gamma_cm-1": 273, "frequencies_at_zone_boundary_cm-1": {"q = (1/2, 1/2, 0)": [38, 38, 41, 41, 49, 49, 71, 71, 121, 121, 149, 149, 210, 210, 223, 223, 230, 230, 233, 233, 237, 237, 251, 251], "q = (1/2, 0, 1/2)": [42, 51, 52, 59, 60, 62, 71, 79, 101, 111, 128, 148, 208, 210, 215, 215, 229, 234, 238, 240, 244, 256, 257, 265], "q = (0, 0, 1)": [46, 46, 47, 47, 50, 50, 52, 52, 103, 103, 161, 161, 209, 209, 227, 227, 231, 231, 239, 239, 242, 242, 246, 246]}, "dispersion_cm-1": {"(ζ, 0, 0)": {"ζ = 0": [0, 0, 0, 50, 50, 61, 61, 76, 79, 137, 141, 173, 205, 205, 212, 220, 229, 230, 233, 234, 248, 249, 251, 273], "ζ = 1/4*": [27, 36, 48, 52, 56, 58, 65, 73, 76, 132, 136, 163, 207, 207, 211, 216, 229, 231, 234, 243, 245, 250, 255, 271], "ζ = 1/2*": [46, 48, 51, 54, 58, 68, 69, 80, 98, 118, 122, 151, 205, 212, 212, 220, 228, 234, 238, 241, 243, 256, 257, 265], "ζ = 3/4*": [46, 50, 54, 54, 56, 56, 58, 64, 104, 106, 142, 156, 206, 212, 219, 226, 232, 233, 235, 238, 242, 250, 251, 255], "ζ = 1": [46, 46, 47, 47, 50, 50, 52, 52, 103, 103, 161, 161, 209, 209, 227, 227, 231, 231, 239, 239, 242, 242, 246, 246]}, "(ζ, ζ, 0)": {"ζ = 0": [0, 0, 0, 50, 50, 61, 61, 76, 79, 137, 141, 173, 205, 205, 212, 220, 229, 230, 233, 234, 248, 249, 251, 273], "ζ = 1/8*": [12, 23, 41, 52, 55, 58, 60, 74, 77, 135, 139, 167, 205, 208, 214, 215, 228, 232, 234, 241, 245, 250, 250, 273], "ζ = 1/4*": [24, 43, 50, 52, 55, 66, 69, 70, 76, 133, 138, 158, 206, 208, 213, 218, 228, 233, 233, 243, 247, 247, 249, 267], "ζ = 3/8*": [35, 43, 43, 49, 53, 55, 64, 73, 102, 131, 143, 153, 208, 209, 219, 221, 228, 230, 231, 240, 241, 247, 252, 253], "ζ = 1/2": [38, 38, 41, 41, 49, 49, 71, 71, 121, 121, 149, 149, 210, 210, 223, 223, 230, 230, 233, 233, 237, 237, 251, 251]}, "(0, 0, ζ)": {"ζ = 0": [0, 0, 0, 50, 50, 61, 61, 76, 79, 137, 141, 173, 205, 205, 220, 229, 229, 230, 234, 234, 240, 251, 251, 259], "ζ = 1/4*": [14, 14, 27, 51, 51, 59, 59, 71, 76, 138, 145, 168, 205, 205, 223, 229, 229, 230, 234, 234, 239, 250, 250, 259], "ζ = 1/2*": [28, 28, 51, 51, 52, 55, 55, 61, 68, 137, 153, 161, 207, 207, 228, 229, 229, 232, 235, 235, 237, 247, 247, 256], "ζ = 3/4*": [39, 39, 50, 50, 52, 52, 52, 59, 79, 123, 159, 160, 208, 208, 227, 227, 229, 233, 238, 238, 239, 244, 244, 252], "ζ = 1": [46, 46, 47, 47, 50, 50, 52, 52, 103, 103, 161, 161, 209, 209, 227, 227, 231, 231, 239, 239, 242, 242, 246, 246]}}, "density_of_states": {"bin_width_cm-1": 20, "percent_of_modes": [0, 3, 20, 11, 1, 3, 6, 5, 0, 0, 14, 18, 16, 2]}, "mean_frequency_cm-1": 156, "mean_frequency_by_element_cm-1": {"In": 112, "Ge": 178, "S": 220}, "debye_temperature_of_the_mean_frequency_K": 299, "widest_gap_cm-1": 32, "branch_groups": [{"branches": 12, "range_cm-1": [0, 173], "kinetic_energy_percent": {"In": 80, "Ge": 15}}, {"branches": 12, "range_cm-1": [205, 273], "kinetic_energy_percent": {"S": 45, "Ge": 35, "In": 20}}], "zero_point_energy_meV_per_atom": 29.0, "vibrational_free_energy_meV_per_atom": {"50 K": 28, "100 K": 22, "200 K": -1, "298 K": -35, "600 K": -182, "1000 K": -437}, "vibrational_entropy_J_per_K_mol_atoms": {"50 K": 6.4, "100 K": 15.1, "200 K": 28.6, "298 K": 37.8, "600 K": 54.7, "1000 K": 67.3}, "isochoric_heat_capacity_J_per_K_mol_atoms": {"50 K": 9.1, "100 K": 16.3, "200 K": 22.0, "298 K": 23.5, "600 K": 24.6, "1000 K": 24.8}, "isochoric_specific_heat_at_298_K_J_per_g_K": 0.281, "mean_on_site_force_constant_N_per_m": {"In": 119, "Ge": 163, "S": 97}, "rms_displacement_along_one_axis_at_298_K_Å": {"In": 0.123, "Ge": 0.119, "S": 0.11}, "rms_displacement_along_one_axis_at_0_K_Å": {"In": 0.044, "Ge": 0.045, "S": 0.054}, "rms_displacement_by_axis_at_298_K_Å": {"In": {"c": 0.122, "perpendicular to c": 0.124}, "Ge": {"c": 0.117, "perpendicular to c": 0.12}, "S": {"c": 0.108, "perpendicular to c": 0.11}}}, "ground_state": {"method": "r²SCAN+rVV10", "program": "dft", "energy_above_hull_meV_per_atom": 33, "magnetic_order": "none"}, "notes_on_the_results": {"notes": ["The zone's boundary is listed only where a wave doubles the cell. The softest mode there has 73% of its kinetic energy on In and 19% on Ge, and moves the atoms mostly perpendicular to c.", "The remaining notes are on the crystal's structure and ground state.", "In r²SCAN+rVV10, a gap as narrow as this crystal's is often half the real one, or less."]}, "run_times": {"this_property": ["r²SCAN+rVV10 single point (8 atoms, 256 k-points): 18 s on 4 vCPUs (AMD EPYC).", "r²SCAN+rVV10 single point, 30 runs: from 14 s (8 atoms, 256 k-points) to 52 s (16 atoms, 128 k-points) on 16 vCPUs, summing to 15 min.", "r²SCAN DFPT permittivity and Born charges with their ground state (8 atoms, 200 k-points, further k-points of its own for the field's response): 33 s on 16 vCPUs (AMD EPYC).", "phonopy, phonon spectrum and thermal properties from given force constants (8 atoms): 2 s on 4 vCPUs (AMD EPYC).", "phonopy, phonon density of states from given force constants (8 atoms): 2 s on 4 vCPUs (AMD EPYC).", "phonopy, phonon dispersion from given force constants (8 atoms): 1 s on 4 vCPUs (AMD EPYC).", "Together these used 4.1 vCPU-hours."]}}